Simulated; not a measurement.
{"what": "The passage of one Ru atom through monolayer 1H-WS₂ with O in place of one S of the upper face.", "series": ["Metals through monolayer 1H-WS₂ with O in place of one S of the upper face (the metal changes)", "Ru through openings in monolayer 1H-WS₂ (the opening changes)", "Ru through sheets with O in place of one chalcogen of the upper face (the sheet changes)"], "method": "Plane-wave PAW DFT in our DFT code, with a smooth cutoff about 540 eV, Gaussian smearing of 0.01 eV, a dipole correction and a search for lower electronic states at each minimum and top. Structures, and every value that names no other method, are from r²SCAN+rVV10 on Γ alone, at its own lattice constant. The values of HSE06+rVV10, rev-vdW-DF2, RPBE are single points at those structures, and not their own minima or saddles. HSE06's rVV10 has our DFT code's own fitted damping. RPBE has no dispersion. Each value under energies includes the change that r²SCAN+rVV10 gave on a Γ-centred 3×3 k-mesh. The periodic cell is neutral, with one guest, and the sheet free-standing, with no substrate, metal film or field. Energies are static, with no zero-point or thermal terms, and with collinear spin and no spin–orbit coupling.", "search": "The learned potential PET-MAD-S 1.6 proposed the structures: it dropped the atom on up to ten spots of each face (or of one, where they're alike) and put it at 16 random places in the sheet, all within 2.4 Å of the defect's middle, and relaxed 14 ways through, of which 2 had their minima relaxed in DFT. The minima and tops given here were then relaxed in r²SCAN+rVV10, with every atom free and the cell fixed, the tops by a climbing elastic band. The atom was also dropped into the widest channel in r²SCAN+rVV10 itself. The path is the lowest over all those hops, which may be joined through copies by symmetry. Hops that looked far lower than the highest weren't climbed. No path was tried on which the atom stays behind in place of one of the sheet's, so a lower route may exist.", "lab_check": "The barriers are unchecked, as we found no measured one for a metal's passage through a known opening. Against related measurements, mostly on supported sheets or bulk crystals, r²SCAN+rVV10 missed two of our marks. Taking a top under the free atom's energy plus 0.3 eV as passable, it gave 4 of 5 reported outcomes (3 of them inferred with DFT's help), but not the only one that was blocked, Au at bilayer silica. For K on graphene it gave a binding 46% (0.46 eV) stronger, and a height just over 7% lower, than those on graphite, against marks of 25% and 7%. It met our marks on 6 bond lengths in graphene's holes (1.2% off on average; 4 are EXAFS fits of N-doped carbon powders) and on adatoms' sites and magnetism (5 of 6 right, but not Co's site).", "known_errors": "The search can miss a lower path or minimum. A second one, with other random starts and twice the effort, moved 5 of 58 random cases' barriers by over 0.1 eV: one down by 0.4 eV (53%), and four up by 8 to 14%. Another learned potential led DFT to a barrier over 0.1 eV lower in 2 of 27 (by 4 to 5%), and to such a deeper minimum in 1 of 28 (by 7% of its binding). Cells about twice as large moved 10 barriers by 0.05 eV on average (1.5% of their mean, but 45% of the smallest), and their binding energies by up to 7%, though the cases that depend most on the k-mesh weren't among them. In 4 cases VASP, on the same structures, differed by up to 0.02 eV in the barrier (at most 8%) and up to 0.13 eV in the binding energy (29% of that one).", "definitions": "A minimum counts if the guest has pulled none of the sheet's atoms from its place and lies within 3.2 Å of the defect's axis, or else only where no other was found. A landing is the lowest such one that an atom dropped from that side relaxed into, which can lie within the sheet, or at which the proposed paths stopped at over 2.1 Å from the middle on that side, if the way from there has the same top. A barrier is the path's top over that landing, so it leaves out the energy to get away again afterwards. The binding energy is the free atom's and the empty sheet's, less that of the deepest minimum that counts, which needn't lie on the path. A height is over the sheet's middle plane, as that lies about the atom. The solid metal is hcp Ru.", "empty_sheet": {"cell": "W27S53O1", "unstrained_lattice_constant_A": 3.17, "faces_are_alike": false, "widest_straight_channel_radius_to_the_nuclei_A": 1.78, "cell_moment_muB": {"r²SCAN+rVV10": 0.0, "HSE06+rVV10": 0.0, "rev-vdW-DF2": 0.0, "RPBE": 0.0}, "highest_filled_and_lowest_empty_level_from_the_upper_vacuum_eV": {"r²SCAN+rVV10": [-5.95, -4.04], "HSE06+rVV10": [-6.23, -3.89]}, "about": "This is the lowest form that was found from starts near the plain cut. One whose atoms have hopped to other sites could be lower.", "largest_move_as_the_opening_relaxed_A": 0.17}, "free_atom_moment_muB": {"r²SCAN+rVV10": 4.0, "HSE06+rVV10": 4.0, "rev-vdW-DF2": 4.0, "RPBE": 4.0}, "outcome": "In r²SCAN+rVV10 the cell's moment is 2 μB at the upper landing and 0 at the top, so the barrier assumes that the spin changes freely on the way.", "energies": {"barrier_from_above_eV": {"r²SCAN+rVV10": 3.47, "HSE06+rVV10": 3.4, "rev-vdW-DF2": 3.22, "RPBE": 3.74}, "barrier_from_below_eV": {"r²SCAN+rVV10": 3.83, "HSE06+rVV10": 3.72, "rev-vdW-DF2": 3.62, "RPBE": 4.21}, "binding_energy_eV": {"r²SCAN+rVV10": 2.53, "HSE06+rVV10": 2.22, "rev-vdW-DF2": 2.87, "RPBE": 1.94}, "top_over_the_free_atom_eV": {"r²SCAN+rVV10": 1.3, "HSE06+rVV10": 1.5, "rev-vdW-DF2": 0.75, "RPBE": 2.27}, "deepest_minimum_over_the_solid_metal_eV": {"r²SCAN+rVV10": 4.14}, "top_over_the_solid_metal_eV": {"r²SCAN+rVV10": 7.97}, "deepest_minimum_over_an_adatom_on_the_perfect_sheet_eV": {"r²SCAN+rVV10": 0.0, "HSE06+rVV10": 0.01, "rev-vdW-DF2": 0.0, "RPBE": -0.01}, "top_over_an_adatom_on_the_perfect_sheet_eV": {"r²SCAN+rVV10": 3.82, "HSE06+rVV10": 3.73, "rev-vdW-DF2": 3.63, "RPBE": 4.2}}, "agreement": {"barrier_from_above": "The 4 functionals span 0.52 eV (15% of r²SCAN+rVV10's value), and agree on the sign.", "binding_energy": "The 4 functionals span 0.93 eV (37% of r²SCAN+rVV10's value), and agree on the sign.", "top_over_the_free_atom": "The 4 functionals span 1.52 eV (117% of r²SCAN+rVV10's value), and agree on the sign."}, "rates": {"about": "log₁₀ of the passages a second of an atom at the upper landing, by Arrhenius's law with an assumed, and not calculated, attempt frequency of 10¹³ per second. It leaves out getting away on the far side, and the atom's leaving by easier ways.", "at_100_C": {"r²SCAN+rVV10": -33.9, "HSE06+rVV10": -32.9, "rev-vdW-DF2": -30.5, "RPBE": -37.5, "spread_in_decades": 7.0}, "at_400_C": {"r²SCAN+rVV10": -13.0, "HSE06+rVV10": -12.5, "rev-vdW-DF2": -11.1, "RPBE": -15.0, "spread_in_decades": 3.9}}, "landing_from_above": {"height_A": 2.62, "nearest_neighbours_A": {"S": [2.25, 2.25], "O": [2.26], "W": [2.63]}, "guest_hirshfeld_moment_muB": 1.57, "guest_bader_charge_e": 0.44, "largest_move_of_a_sheet_atom_A": 0.15, "cell_moment_muB": {"r²SCAN+rVV10": 2.0, "HSE06+rVV10": 2.0, "rev-vdW-DF2": 2.0, "RPBE": 2.0}, "highest_filled_and_lowest_empty_level_from_the_upper_vacuum_eV": {"r²SCAN+rVV10": [-4.95, -4.09], "HSE06+rVV10": [-5.16, -3.76]}}, "landing_from_below": {"height_A": -2.74, "nearest_neighbours_A": {"S": [2.25, 2.26, 2.26], "W": [2.71]}, "guest_hirshfeld_moment_muB": 1.39, "guest_bader_charge_e": 0.38, "largest_move_of_a_sheet_atom_A": 0.18, "cell_moment_muB": {"r²SCAN+rVV10": 2.0, "HSE06+rVV10": 2.0, "rev-vdW-DF2": 2.0, "RPBE": 2.0}, "highest_filled_and_lowest_empty_level_from_the_upper_vacuum_eV": {"r²SCAN+rVV10": [-5.34, -4.55], "HSE06+rVV10": [-5.56, -4.18]}}, "top_of_the_path": {"height_A": -0.22, "nearest_neighbours_A": {"S": [2.25, 2.32, 2.34, 2.57], "W": [2.33, 2.54, 2.54]}, "guest_hirshfeld_moment_muB": 0.0, "guest_bader_charge_e": 0.21, "sheet_bonds_opened": ["S–W from 2.40 to 2.92 Å", "S–W from 2.41 to 3.36 Å", "S–W from 2.40 to 3.96 Å"], "sheet_bonds_made": ["S–W from 3.91 to 2.57 Å"], "largest_move_of_a_sheet_atom_A": 1.28, "cell_moment_muB": {"r²SCAN+rVV10": 0.0, "HSE06+rVV10": 0.0, "rev-vdW-DF2": 0.0, "RPBE": 0.0}, "highest_filled_and_lowest_empty_level_from_the_upper_vacuum_eV": {"r²SCAN+rVV10": [-5.27, -4.74], "HSE06+rVV10": [-5.54, -4.64]}, "energy_of_bending_the_sheet_alone_eV": 7.94}, "path": {"about": "From above to below, in r²SCAN+rVV10, without the finer mesh. Energies count from the landing from above, and the images' include the smearing's entropy.", "steps": [{"minimum_eV": 0.0, "height_A": 2.62, "nearest_neighbours_A": {"S": [2.25, 2.25], "O": [2.26], "W": [2.63]}}, {"hop": "not climbed, as it looked far lower than the highest"}, {"minimum_eV": 0.57, "height_A": 1.42, "nearest_neighbours_A": {"W": [2.18, 2.79, 2.79], "S": [2.22, 2.22]}}, {"hop": "climbed", "top_eV": 3.33, "images_height_A": [1.42, 1.17, 0.95, 0.6, 0.59, 0.02], "images_eV": [0.57, 1.89, 3.34, 3.15, 2.98, 2.25], "images_cell_moment_muB": [0, 0, 0, 0, 0, 0]}, {"minimum_eV": 2.25, "height_A": 0.02, "nearest_neighbours_A": {"S": [2.25, 2.26, 2.44, 2.47], "W": [2.26, 2.59, 2.66, 3.09]}}, {"hop": "climbed", "top_eV": 3.36, "images_height_A": [0.02, -0.22, -0.5, -0.79, -0.76, -0.63], "images_eV": [2.25, 3.36, 2.65, 2.3, 1.48, 0.98], "images_cell_moment_muB": [0, 0, 0, 0, 0, 0]}, {"minimum_eV": 0.98, "height_A": -0.63, "nearest_neighbours_A": {"W": [2.22, 2.91, 2.91, 3.25, 3.25], "S": [2.33, 2.34, 2.36, 2.36]}}, {"hop": "not climbed, as it looked far lower than the highest"}, {"minimum_eV": 0.47, "height_A": -1.4, "nearest_neighbours_A": {"W": [2.18, 2.83, 2.83], "S": [2.23, 2.23, 2.7]}}, {"hop": "not climbed, as it looked far lower than the highest"}, {"minimum_eV": -0.35, "height_A": -2.74, "nearest_neighbours_A": {"S": [2.25, 2.26, 2.26], "W": [2.71]}}], "crosses_this_far_from_the_axis_A": 2.8, "higher_paths_tops_eV": [3.58]}, "structures": {"about": "Cartesian positions in Å, from r²SCAN+rVV10, of the guest and of 24 of the sheet's atoms about its way.", "cell": [[14.265, 8.236, 0.0], [-14.265, 8.236, 0.0], [0.0, 0.0, 17.0]], "empty": ["W 3.15 -1.82 -0.02", "W 1.52 0.88 -0.08", "S 3.10 0.01 1.53", "S 3.17 0.01 -1.59", "W 4.74 0.92 0.00", "W -1.52 0.88 -0.08", "O 0.00 0.00 1.01", "S 0.00 0.00 -1.73", "S -1.55 2.68 1.53", "S -1.60 2.74 -1.59", "W 0.00 3.64 -0.02", "S 1.55 2.68 1.53", "S 1.60 2.74 -1.59", "S 0.00 5.46 1.56", "W 3.16 3.64 0.00", "S 4.74 2.74 1.57", "S 4.76 2.75 -1.55", "S -1.54 -2.68 1.53", "S -1.57 -2.75 -1.59", "W 0.00 -1.76 -0.08", "S 1.54 -2.68 1.53", "S 1.57 -2.75 -1.59", "S -3.10 0.01 1.53", "S -3.17 0.01 -1.59"], "landing_from_above": ["Ru 1.35 0.78 2.62", "W 3.15 -1.83 -0.01", "W 1.53 0.88 -0.01", "S 3.20 -0.06 1.63", "S 3.15 0.02 -1.55", "W 4.75 0.94 0.02", "W -1.55 0.89 -0.07", "O -0.06 -0.03 1.05", "S 0.02 0.01 -1.68", "S -1.56 2.68 1.54", "S -1.59 2.74 -1.59", "W -0.01 3.65 -0.01", "S 1.55 2.80 1.63", "S 1.60 2.72 -1.55", "S -0.01 5.48 1.56", "W 3.19 3.64 0.02", "S 4.76 2.75 1.59", "S 4.76 2.75 -1.55", "S -1.56 -2.70 1.53", "S -1.58 -2.75 -1.60", "W -0.01 -1.79 -0.07", "S 1.54 -2.69 1.54", "S 1.58 -2.75 -1.59", "S -3.12 0.00 1.53", "S -3.17 0.01 -1.60"], "landing_from_below": ["Ru 1.62 0.94 -2.86", "W 3.14 -1.84 -0.04", "W 1.52 0.88 -0.16", "S 3.06 0.02 1.48", "S 3.27 -0.05 -1.67", "W 4.75 0.94 -0.01", "W -1.53 0.89 -0.09", "O 0.03 0.02 0.95", "S -0.12 -0.07 -1.84", "S -1.55 2.68 1.53", "S -1.61 2.75 -1.61", "W -0.02 3.64 -0.04", "S 1.55 2.64 1.48", "S 1.60 2.86 -1.67", "S 0.00 5.45 1.56", "W 3.18 3.64 -0.01", "S 4.74 2.74 1.57", "S 4.78 2.76 -1.57", "S -1.54 -2.68 1.54", "S -1.58 -2.77 -1.58", "W 0.01 -1.77 -0.09", "S 1.54 -2.68 1.53", "S 1.57 -2.77 -1.61", "S -3.09 0.01 1.54", "S -3.19 0.01 -1.58"], "top_of_the_path": ["Ru 2.53 1.61 -0.18", "W 3.31 -1.92 0.00", "W 1.27 -0.23 0.51", "S 3.41 -0.04 1.59", "S 3.32 -0.09 -1.58", "W 4.96 0.86 -0.04", "W -1.62 0.83 0.00", "O -0.44 -0.32 1.32", "S 0.00 -0.16 -1.49", "S -1.52 2.68 1.55", "S -1.53 2.69 -1.55", "W 0.01 3.72 -0.02", "S 1.69 2.95 1.52", "S 1.66 3.06 -1.66", "S 0.02 5.53 1.57", "W 3.19 4.05 0.01", "S 4.79 2.83 1.52", "S 4.73 2.83 -1.53", "S -1.80 -2.87 1.60", "S -1.78 -2.89 -1.71", "W -0.38 -2.05 -0.05", "S 1.47 -2.57 1.55", "S 1.52 -2.74 -1.53", "S -3.22 -0.05 1.54", "S -3.18 -0.01 -1.60"]}, "run_times": ["relaxation with r²SCAN+rVV10 in our DFT code (3 atoms): 5 s on 8 vCPUs (AMD EPYC).", "starting structures, relaxed by the learned potential PET-MAD-S 1.6 (81 atoms): 51 s on 4 vCPUs (AMD EPYC).", "r²SCAN+rVV10 relaxations in our DFT code, with searches for lower electronic states, 21 runs (81 to 82 atoms): 87 to 984 s each on 16 vCPUs (AMD EPYC).", "a search for resting places and paths, by the learned potential PET-MAD-S 1.6 (82 atoms): 1,335 s on 8 vCPUs (Intel Xeon).", "r²SCAN+rVV10 climbing elastic band in our DFT code, with a search for lower electronic states at its top, 4 runs (82 atoms): 731 to 1,154 s each on 16 vCPUs (AMD EPYC).", "single points in our DFT code, with searches for lower electronic states, by r²SCAN+rVV10, rev-vdW-DF2, RPBE, 5 runs (1 to 82 atoms): 51 to 905 s each on 16 vCPUs (AMD EPYC).", "HSE06+rVV10 single point in our DFT code, started from r²SCAN+rVV10's, with searches for lower electronic states, 5 runs (1 to 82 atoms): 14 to 61 s each on one H200.", "single points in our DFT code, with searches for lower electronic states, by r²SCAN+rVV10 (81 atoms): 383 s on 16 vCPUs (AMD EPYC).", "r²SCAN+rVV10 relaxation of the solid metal in our DFT code (2 atoms): 16 s on 8 vCPUs (AMD EPYC)."]}